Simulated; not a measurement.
{"formula": "ScGaCr2O6", "space_group": "R3", "property": "magnetocrystalline anisotropy and orbital moments", "method": {"name": "r²SCAN with spin–orbit coupling, in the projected form, by second variation, without the spins' canting", "program": "dft", "known_error": "On insulators with first-row d³ or high-spin d⁵ ions in our tests, it missed the measured anisotropy by up to 0.35 meV per magnetic atom. On eight of those in the DFT code, second variation missed by up to 0.13 meV, which was half of that crystal's measured value, and gave the wrong sign for one with a tiny anisotropy. r²SCAN has no unique form for spins that can tilt. On 60 random magnets with small cells, in the DFT code but with older PAW data and coarser k-meshes, the spin–orbit part in its multicollinear form, which we trust less, differed from the projected form's by a median of 21%, and had the other sign for 6."}, "notes": ["The anisotropy is for 0 K, and includes the dipolar energy. We haven't tested the orbital moments against measurements.", "An element's sites are numbered as they come in the structure.", "The remaining notes are on the crystal's structure and ground state.", "In our tests on oxides, the gap in r²SCAN with a U missed measured ones by 0.5 eV on average, and was about as often too wide as too narrow.", "r²SCAN+U can choose the wrong magnetic order, or give one to a crystal that really has none."], "caution": "Some of these results are doubtful; see the notes after them.", "values": {"anisotropy_constant_MJ_per_m3": 0.015, "anisotropy_energy_meV_per_magnetic_atom": 0.0047, "easy_axis": "c", "direction_is_clear_of_the_known_error": false, "spin_magnetisation_T": 0.69, "orbital_moments_μB": {"spins along c": {"Cr1": -0.023, "Cr2": -0.023}, "spins along a": {"Cr1": -0.023, "Cr2": -0.022}}}, "structure": {"cell": {"a": 5.079, "c": 13.655}, "sites": [["Sc", "3a", 0, 0, 0], ["Ga", "3a", 0, 0, 0.4956], ["Cr", "3a", 0, 0, 0.291], ["Cr", "3a", 0, 0, 0.7926], ["O", "9b", 0.0033, 0.3103, 0.8868], ["O", "9b", 0.0204, 0.7155, 0.39]], "relaxed_in": "r²SCAN+U (U = 1 eV on Cr)", "starting_structure": "a calculated one from the Alexandria database"}, "ground_state": {"method": "r²SCAN+U", "program": "dft", "energy_above_hull_meV_per_atom": 38, "magnetic_order": "ferromagnetic"}, "notes_on_the_results": {"notes": ["Spin–orbit coupling is added to the collinear state by second variation. In r²SCAN the spin moments within atomic spheres are Cr1 2.44, Cr2 2.41 μB. This calculation leaves out the U, so its moments and gap differ from the ground state's. Without spin–orbit coupling, and on a rough k-mesh, the gap is about 2.6 eV.", "The easy axis comes out as c. Spins at right angles to it, along a, cost 0.0047 meV per magnetic atom more, so K = 0.0148 MJ/m³. K is less than semilocal functionals usually miss by in an insulator, so which direction is easier isn't settled.", "In meV per magnetic atom, the energy along a less that along c is made of +0.0033 from spin–orbit coupling in second variation and +0.0014 from the dipolar fields between the atoms (without a sample's shape). Half the change in each element's spin–orbit energy is Sc −0.0002, Ga −0.0002, Cr +0.0034, O +0.0004. That splits what two elements cause together equally between them, and would add up to the first part if second order were exact.", "Orbital moments are means over a site's atoms, projected on orthogonalised (Löwdin) atomic orbitals, in second variation, and positive where parallel to the atom's spin.", "The anisotropy field 2|K|/M would be 0.054 T and the hardness 0.20, but no field, magnetic hardness or energy product is given as a value, since K's sign isn't settled.", "The dipolar part is summed over the spin density of the run without spin–orbit coupling. It leaves out each atom's field on itself, taking an atom to be all the points that lie nearest to it. With touching spheres as the atoms, it would be +0.0027 meV per magnetic atom, in place of +0.0014.", "In its projected form, r²SCAN sees the spin density only along the direction that is being tested, so a tilt of the spins away from that direction has no exchange field. Symmetry lets the spins cant when they lie along some of these directions. The projected form leaves out the energy of that canting, which can exceed the whole anisotropy, and reverse its sign. Second variation in the multicollinear form, which includes canting but can also give an ion a false anisotropy, above all one of spin ½, would make the whole energy along a less that along c −0.0252 meV per magnetic atom, in place of +0.0047, and a the easiest direction.", "The finest k-mesh has 784 points, with a smearing of 0.05 eV. The directions are compared by their free energies at that smearing. The PAW data and the cutoff, of 594 eV, are the defaults of the DFT code."]}, "run_times": {"this_property": ["r²SCAN single point (10 atoms, 98 k-points, spin-polarised): 14 s on 4 vCPUs (Intel Xeon).", "NumPy and SciPy, dipolar sum over the spin density: 6 s on 4 vCPUs (Intel Xeon).", "r²SCAN single point with force-theorem magnetic anisotropy, continued from the converged state, 3 runs (10 atoms, 98 k-points, spin-polarised): from 34 s to 2.2 min (784-point k-mesh for the non-self-consistent bands) on 4 vCPUs (Intel Xeon), summing to 4.6 min.", "Together these used 20 vCPU-minutes."]}}